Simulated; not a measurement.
{"formula": "SmAgPb", "space_group": "P6_3mc", "property": "plasma frequency and Fermi velocity", "method": {"name": "r²SCAN", "program": "Our DFT code and BoltzTraP2 26.3.1", "known_error": "In our tests on 28 metals, its plasma frequencies missed the measured ones by 13% in the median and were mostly too high, most of all in the magnets Fe and FeSn, at 1.7 and 2.6 times the measured."}, "notes": ["BoltzTraP2 interpolated the bands from 280 irreducible k-points. The sums over the Fermi surface are at 300 K, without spin–orbit coupling. The plasma frequency is Drude's, unscreened. All electrons are taken to have one mean free path λ, which isn't calculated. Correlations that make electrons heavier are left out.", "The remaining notes are on the crystal's structure and ground state.", "Sm is calculated as trivalent, with its 4f electrons held in the core, so their moment and levels are left out. Its PAW file is pslibrary's, regenerated with an added f projector that was set by agreement with VASP.", "The ground state's values with spin–orbit coupling are our DFT code's without it, plus the changes that VASP finds in r²SCAN, since our DFT code can't add it with our PAW files that hold 4f electrons in the core."], "caution": "The crystal's structure or ground state is in some doubt; see the notes after the results.", "structure": {"cell": {"a": 4.818, "c": 7.634}, "sites": [["Sm", "2a", 0, 0, 0], ["Ag", "2b", "1/3", "2/3", 0.1863], ["Pb", "2b", "1/3", "2/3", 0.7814]], "relaxed_in": "r²SCAN", "starting_structure": "a calculated one from the Materials Project"}, "values": {"plasma_frequency_eV": 1.74, "rms_fermi_velocity_1e5_m_per_s": 4.81, "resistivity_times_mean_free_path_1e-16_ohm_m2": 91.2, "lowest_plasma_frequency_eV": 1.21, "highest_plasma_frequency_eV": 1.95, "resistivity_times_mean_free_path_along_best_axis_1e-16_ohm_m2": 76.8, "resistivity_times_mean_free_path_along_worst_axis_1e-16_ohm_m2": 146}, "ground_state": {"method": "r²SCAN", "program": "our DFT code", "energy_above_hull_meV_per_atom": 0, "magnetic_order_without_4f_moments": "none"}, "notes_on_the_results": {"notes": ["The plasma frequency is 1.95 eV in the ab plane and 1.21 along c, with a root mean square of 1.74. On their own k-mesh, these sums have 0.13 states per eV and atom at the Fermi level.", "The resistivity times λ is 76.8 × 10⁻¹⁶ Ω m² in the ab plane and 146 along c, with a harmonic mean of 91.2.", "The remaining notes are on the crystal's structure and ground state.", "Learned potentials relaxed some other structures of this formula and put them higher, and DFT didn't calculate them, so one may still be lower."]}, "run_times": {"this_property": ["Our DFT code, r²SCAN single point with band energies, 2 runs (6 atoms, 320 k-points): 15 s (bands at 56 k-points) and 22 s (bands at 120 k-points) on 4 vCPUs (AMD EPYC).", "Our DFT code, r²SCAN single point with band energies, 3 runs (6 atoms, 320 k-points): from 12 s (bands at 320 k-points) to 13 s (bands at 280 k-points) on 16 vCPUs (AMD EPYC), summing to 37 s.", "BoltzTraP2, band interpolation and Boltzmann transport, 3 runs (6 atoms, 4 bands): from 3 s (56 irreducible k-points) to 4 s (280 irreducible k-points) on 4 vCPUs (AMD EPYC), summing to 10 s.", "Together these used 13 vCPU-minutes."]}}